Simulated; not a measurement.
{"subject": "Diffusion of one Au adatom on bare TiC(100)", "series": ["Adatoms on bare TiC(100), in which the adatom changes", "Au adatoms on bare faces of compounds and semiconductors, in which the substrate changes"], "substrate": "The cell has Ti₃₆C₃₆ and one adatom, in 9.17 × 9.17 Å at 90°, and is 22.0 Å high. The slab was cut from the bulk crystal, with 4 atomic layers. The lowest 2 are held at the bulk's places. Its lattice constants are r²SCAN+rVV10's. The clean slab was relaxed in each semilocal method, also from one random shake, which found nothing lower by over 0.02 eV.", "method": {"r²SCAN+rVV10": "Plane-wave PAW in the DFT code, with a cutoff of 450 eV (the middle of a smooth one), 4 × 4 k-points shifted off Γ, Gaussian smearing of 0.15 eV extrapolated to zero, and a dipole correction. Sites and saddles were run without spin, unless a test of each found a lower magnetic state. Each site and saddle is converged to 0.03 eV/Å on DFT's own forces, and each saddle's DFT curvature along its path is negative or nearly zero, unless a doubt says otherwise. Forces had an SCF tolerance of 1e-6 eV an atom, which is looser than the default. Each energy had the default, and the program's search for lower electronic states.", "rev-vdW-DF2": "Converged in the same way in the same cell, with a cutoff of 420 eV. Its points began at r²SCAN+rVV10's, and it had no search of its own for other sites or paths.", "RPBE": "Converged in the same way in the same cell, with a cutoff of 420 eV. Its points began at r²SCAN+rVV10's, and it had no search of its own for other sites or paths.", "search": "The learned potential PET-MAD-S v1.6.0 and then PET-OMat-S v1.0.0, corrected to this case's 11 r²SCAN+rVV10 points, proposed the structures. From 6 unlike places it found 1 site and traced 1 path between sites. Exchange with the surface's atoms isn't covered. Every energy here is DFT's, but which sites a saddle joins, and the stability of each point in other directions, rest on that corrected potential.", "left_out": "The energies have no zero-point or thermal part, and no spin–orbit coupling. The cell is neutral, and the surface has no defects but those named."}, "known_errors": ["Against 87 measured barriers on flat faces, mostly of metals, r²SCAN+rVV10's median error is 26% (0.08 eV), more often too high than too low, which misses our mark of 20%. Between cases that share an adatom or a substrate and differ by over 0.1 eV, it has the right order in 169 of 186 pairs, with a mean error of 47% of the mean difference. The measurements have errors too, and those of different laboratories sometimes differ severalfold. Only 9 of them aren't on metals (Ge(001), Si(001), TiO2(110), graphene), and there the median error is 31% (0.09 eV), or 26% in PBEsol.", "Against 26 measured adsorption energies of metal atoms, nearly all on metals, r²SCAN+rVV10's median error is 26% (0.53 eV; always guessing the measured median gives 15%), and it binds too strongly in 21. That misses our mark of 10%.", "A harder search from other starts, begun on another potential, was made for 19 random cases of this sort (4 slower ones, on the less symmetric faces above all, had not ended, and may do worse). It changed 1 of 18 barriers by over 0.03 eV (+0.12 eV), and 3 more had a value in only one of the searches. Rearranged structures are only met by chance, and it met one over 0.1 eV below the usual search's lowest in 4 of those cases. In one its lowest site was 0.1 eV (3%) lower.", "Thicker or wider slabs of this sort weren't tried with an adatom."], "meanings": "An adsorption energy is from the clean slab and the free atom, and is negative where the atom binds. A barrier for hopping is the highest saddle on the lowest route that was found from the adatom's lowest site to a copy of it, less that site's energy. A structure counts as rearranged, and not as a site, if an atom of the slab has left its place, or if the adatom lies over 2 Å below where it would touch the slab from above (by covalent radii).", "energies_eV": {"barrier for hopping, in the easiest direction": {"r²SCAN+rVV10": 0.419, "rev-vdW-DF2": 0.357, "RPBE": 0.374}, "adsorption energy": {"r²SCAN+rVV10": -2.44, "rev-vdW-DF2": -2.271, "RPBE": -1.556}}, "agreement_between_methods": ["The barrier for hopping spans 0.062 eV among these 3 methods, or 16% of their mean size.", "The adsorption energy spans 0.884 eV among these 3 methods, or 42% of their mean size.", "They agree on the sign of each energy that more than one of them gives."], "rates_per_second": {"about": "At 25, 100, 250 and 400 °C, for crossing one copy of that saddle from the site that its barrier counts from, by transition-state theory with no tunnelling or recrossing. Every method takes r²SCAN+rVV10's prefactors, which treat the adatom alone, on a held slab, as a quantum harmonic oscillator. The prefactors haven't been checked against measurements, and an error of 0.1 eV in a barrier changes a rate 49-fold at 25 °C and 5.6-fold at 400 °C.", "hopping, in the easiest direction": {"prefactor": "3.9e11, 3.9e11, 3.9e11, 3.9e11 (from vibrations of 0.7, 0.7 and 4.2 THz at the site, and 1.9 and 3.0 THz across the saddle)", "r²SCAN+rVV10": "3.2e4, 8.6e5, 3.6e7, 2.8e8", "rev-vdW-DF2": "3.6e5, 5.9e6, 1.4e8, 8.3e8", "RPBE": "1.9e5, 3.5e6, 9.8e7, 6.2e8", "fastest_over_slowest": "11, 6.9, 4, 2.9"}}, "routes_in_r²SCAN+rVV10": {"barrier for hopping, in the easiest direction": "Routes of this height span the whole plane. On the corrected potential one of them has 1 move, of 3.1 Å, and advances by (-3.1, 0.0) Å."}, "sites_and_saddles_in_r²SCAN+rVV10": {"lowest site": {"nearest_neighbours_A": "1 C at 2.02, 4 Ti at 3.06", "height_over_the_clean_slab's_outermost_atom_A": 2.02, "most_displaced_atom_of_the_slab": "Ti, by 0.04 Å", "adatom's_Bader_charge_e": -0.15, "adatom's_Hirshfeld_moment_muB": 0.0, "change_in_the_work_function_eV": -0.49, "atoms_around_the_adatom_A": "Au 0.00 0.00 0.00; C 0.00 0.00 -2.02; Ti -1.56 -1.56 -2.13; Ti -1.56 1.56 -2.13; Ti 1.56 -1.56 -2.13; Ti 1.56 1.56 -2.13; C -3.07 0.00 -2.03; C 0.00 -3.07 -2.03; C 0.00 3.07 -2.03; C 3.07 0.00 -2.03"}, "saddle of the hop": {"energy_over_the_lowest_site_eV": 0.419, "nearest_neighbours_A": "2 C at 2.51, 2 Ti at 2.63", "height_over_the_clean_slab's_outermost_atom_A": 2.0, "most_displaced_atom_of_the_slab": "Ti, by 0.06 Å", "adatom's_Bader_charge_e": -0.2, "adatom's_Hirshfeld_moment_muB": 0.15, "cell's_moment_muB": 0.33, "change_in_the_work_function_eV": -0.18, "adatom's_rough_share_of_the_motion_along_the_path": 0.91, "atoms_around_the_adatom_A": "Au 0.00 0.00 0.00; C 0.00 1.56 -1.96; C 0.00 -1.56 -1.96; Ti 1.58 0.00 -2.10; Ti -1.58 0.00 -2.10; C 3.06 -1.52 -2.01; C 3.06 1.52 -2.01; C -3.07 -1.52 -2.01; C -3.07 1.52 -2.01; Ti 1.53 3.06 -2.10; Ti 1.53 -3.06 -2.10; Ti -1.53 3.06 -2.10; Ti -1.53 -3.06 -2.10"}}, "clean_surface": {"work_function_eV": {"r²SCAN+rVV10": 4.51, "rev-vdW-DF2": 4.66, "RPBE": 4.27}, "top_layer's_d_band_centre_from_the_Fermi_level_eV": {"r²SCAN+rVV10": {"Ti": 1.91}}}, "free_atom": {"moment_muB": {"r²SCAN+rVV10": 1.0, "rev-vdW-DF2": 1.0, "RPBE": 1.0}}, "run_times": ["r²SCAN+rVV10 relaxation of a clean slab (72 atoms): 227 s on 16 vCPUs (AMD EPYC).", "search for sites and paths on the learned potential PET-MAD-S v1.6.0 (73 atoms): 64 s on 8 vCPUs (AMD EPYC).", "r²SCAN+rVV10 single points that steer the search in the DFT code, 2 runs (73 atoms): 16 to 24 s each on one H100.", "search for sites and paths on the learned potential PET-OMat-S v1.0.0, corrected to the DFT points so far, 2 runs (73 atoms): 98 to 107 s each on 8 vCPUs (Intel Xeon).", "r²SCAN+rVV10 points that settle a minimum, and its search for lower states, in the DFT code (73 atoms): 40 s on one H100.", "r²SCAN+rVV10 points that settle a saddle, and its search for lower states, in the DFT code (73 atoms): 62 s on one H100.", "r²SCAN+rVV10 single point of a clean slab, with the search for lower states, in the DFT code (72 atoms): 916 s on 16 vCPUs (Intel Xeon).", "r²SCAN+rVV10 states of a free atom in the DFT code (1 atoms): 21 s on 8 vCPUs (AMD EPYC).", "r²SCAN+rVV10 single points for the adatom's vibrations in the DFT code, 2 runs (73 atoms): 24 to 55 s each on one H100.", "rev-vdW-DF2 relaxation of a clean slab, 2 runs (72 atoms): 14 to 147 s each on 16 vCPUs (AMD EPYC).", "rev-vdW-DF2 single point of a clean slab, with the search for lower states, in the DFT code (72 atoms): 226 s on 16 vCPUs (Intel Xeon).", "rev-vdW-DF2 states of a free atom in the DFT code (1 atoms): 17 s on 8 vCPUs (AMD EPYC).", "rev-vdW-DF2 points that settle a minimum, and its search for lower states, in the DFT code (73 atoms): 27 s on one H100.", "rev-vdW-DF2 points that settle a saddle, and its search for lower states, in the DFT code (73 atoms): 34 s on one H100.", "RPBE relaxation of a clean slab, 2 runs (72 atoms): 15 to 129 s each on 16 vCPUs (AMD EPYC).", "RPBE single point of a clean slab, with the search for lower states, in the DFT code (72 atoms): 181 s on 16 vCPUs (Intel Xeon).", "RPBE states of a free atom in the DFT code (1 atoms): 9 s on 8 vCPUs (AMD EPYC).", "RPBE points that settle a minimum, and its search for lower states, in the DFT code (73 atoms): 28 s on one H100.", "RPBE points that settle a saddle, and its search for lower states, in the DFT code (73 atoms): 48 s on one H100."]}